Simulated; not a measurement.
{"formula": "KH", "space_group": "Fm-3m", "property": "the formation energy and the cohesive energy", "method": {"name": "the RPA on formation and cohesion, starting from the crystal as relaxed in r²SCAN", "program": "VASP 6.6.1", "as_run": ["VASP calculated the energy by the RPA, with exact exchange, on r²SCAN's orbitals, for the structure that r²SCAN relaxed, and moved no atom."], "by_quantity": ["formation energy: RPA"], "in_general": "Exact exchange plus correlation in the random-phase approximation (RPA), on r²SCAN's orbitals, for the relaxed crystal, its elements and most free atoms, without vibrations. It takes metals and magnets. In our tests it missed 41 measured formation enthalpies by 0.05 eV per atom on average, and r²SCAN by 0.07. Twelve light insulators' cohesive energies were 0.1 to 0.4 eV per atom below the measurements in Goldzak et al. (2022). VASP gives the exchange and correlation energies. In a second check, our DFT code repeats them for the crystal and most elements, but no free atom. Our own scripts combine and extrapolate runs with several cutoffs, k-meshes, boxes and frozen cores.", "caveats": ["The error is judged from the changes with the k-mesh and from tests against a second program. It leaves out the RPA's own error.", "The RPA's orbitals, r²SCAN's and not PBEsol's, were chosen here partly because they matched measured energies and volumes slightly better, in tests that may have included this crystal."]}, "notes": ["VASP calculated the energy by the RPA, with exact exchange, on r²SCAN's orbitals, for the structure that r²SCAN relaxed, and moved no atom.", "The error is judged from the changes with the k-mesh and from tests against a second program. It leaves out the RPA's own error. Between two forms of one formula the elements cancel, which usually leaves an error of 0.01 to 0.025 eV per atom. The calculations went as far as 125 k-points for KH."], "values": {"formation_energy_by_the_RPA_in_eV_per_atom": -0.3, "cohesive_energy_by_the_RPA_in_eV_per_atom": null}, "structure": {"cell": {"a": 5.658}, "sites": [["K", "4a", 0, 0, 0], ["H", "4b", 0.5, 0.5, 0.5]], "relaxed_in": "r²SCAN", "starting_structure": "a measured one from the Crystallography Open Database"}, "notes_on_the_results": {"notes": ["Formation energy by the RPA: −0.30 ± 0.03 eV per atom, from bcc K (space group Im-3m) and H₂ molecules, whose energies were found beforehand. Solid K is as r²SCAN+rVV10 relaxed it.", "r²SCAN itself gives a formation energy of −0.292 eV per atom.", "There is no cohesive energy by the RPA, since this set-up has no energy for a free atom of K. r²SCAN itself gives a cohesive energy of 1.88 eV per atom."], "on_the_method": {"uncertainty_of_the_calculation": {"formation energy": "0.03 eV per atom"}}}, "run_times": {"this_calculation": ["Choice of k-meshes: 1 s on 4 vCPUs (Intel Xeon).", "VASP, r²SCAN ground state, 4 runs (2 atoms): from 7 s (3×3×3 k-mesh) to 12 s (864 k-points) on 16 vCPUs, summing to 33 s.", "VASP, RPA@r²SCAN total energy with its ground state (2 atoms, 4×4×4 k-mesh, 400 eV cutoff, all bands, 267 eV response cutoff): 68 s on 16 vCPUs (AMD EPYC).", "VASP, RPA@r²SCAN total energy at reduced cutoffs with its ground state, 2 runs (2 atoms, 320 eV cutoff, bands to 220 eV, 150 eV response cutoff): 22 s (4×4×4 k-mesh) and 40 s (5×5×5 k-mesh) on 16 vCPUs.", "Together these used 44 vCPU-minutes."]}}